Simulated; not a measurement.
{"formula": "Fe7Zn", "space_group": "Fm-3m", "property": "magnetic ground state among collinear orders", "method": {"name": "r²SCAN", "program": "dft", "known_error": "On metals of V to Ni other than oxides and halides in our tests, it told rightly whether a magnet has a net moment or is an antiferromagnet in 82 of 96, made strong magnets' net moments 14% too large on average, and gave moments to 13 of 22 that have no magnetic order. Its competing phases and elements may have used any of our builds. Put on one zero, their energies agreed within 0.13 meV per atom in nine of ten, but about one magnetic run in fifty ended in another state."}, "notes": ["The moments are spins alone, and a site's is that within a sphere whose radius is about 0.4 of its atom's shortest bond.", "A label such as Fe1 counts that element's sites, in the structure's order.", "Moments that are too large can reverse the polarisation's sign, as they do in iron.", "r²SCAN puts the magnetic metals Cr, Fe and Co too low in energy beside many of their compounds, so one that has been made can seem unstable, most of all where that element is among its competing phases.", "In our tests r²SCAN made most magnetic metals' net moments too large, a few by over half. A weak moment can be several times too large, and even a large one may not be real."], "caution": "Some of these results are doubtful; see the notes after them.", "values": {"magnetic_order": "ferromagnetic", "kind_of_order_is_decided_in_this_method": true, "net_moment_μB_per_formula_unit": 19.18, "magnetisation_T": 2.3, "site_moments_μB": {"Fe1": 2.98, "Fe2": 2.85, "Zn": -0.09}, "spin_polarisation_at_fermi_level_percent": -55, "list_of_orders": [{"order": "parallel spins", "energy_meV_per_magnetic_atom": 0}, {"order": "spins opposed in 1/3 of the Fe1–Fe2 pairs at 2.58 Å and 1/3 of the Fe2–Fe2 pairs at 2.58 Å", "energy_meV_per_magnetic_atom": 145}, {"order": "spins opposed in all of the Fe1–Fe2 pairs at 2.58 Å and none of the Fe2–Fe2 pairs at 2.58 Å", "energy_meV_per_magnetic_atom": 152}]}, "structure": {"cell": {"a": 7.299}, "sites": [["Fe", "4a", 0, 0, 0], ["Fe", "24d", 0, 0.25, 0.25], ["Zn", "4b", 0.5, 0.5, 0.5]], "relaxed_in": "r²SCAN", "starting_structure": "a calculated one from the Alexandria database"}, "ground_state": {"method": "r²SCAN", "program": "dft", "energy_above_hull_meV_per_atom": 65}, "notes_on_the_results": {"notes": ["By their coarse meshes of k-points, the list's energies can be several meV off.", "The polarisation is averaged over about 0.1 eV, and is negative since it favours the minority spin.", "Another structure of this formula, one from Alexandria in space group I4/mmm, lies 47 meV per atom below the crystal.", "This is the lowest state found from 11 collinear starts. The list's distances and energies, per Fe, are from rougher runs with fewer k-points, on the structure relaxed from parallel spins. With the two compared states relaxed and with the full k-points, the best other state lies 111 meV per Fe higher. The list leaves out further states, from +175 up."]}}